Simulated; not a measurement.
{"formula": "MgPt6Zn5", "space_group": "Immm", "property": "plasma frequency and Fermi velocity", "method": {"name": "r²SCAN", "program": "The DFT code and BoltzTraP2 26.3.1", "known_error": "In our tests on 28 metals, its plasma frequencies missed the measured ones by 13% in the median and were mostly too high, most of all in the magnets Fe and FeSn, at 1.7 and 2.6 times the measured."}, "notes": ["BoltzTraP2 interpolated the bands from 4063 irreducible k-points. The sums over the Fermi surface are at 300 K, without spin–orbit coupling. The plasma frequency is Drude's, unscreened. All electrons are taken to have one mean free path λ, which isn't calculated. Correlations that make electrons heavier are left out."], "structure": {"cell": {"a": 4.053, "b": 6.974, "c": 12.17}, "sites": [["Mg", "2a", 0, 0, 0], ["Pt", "4h", 0, 0.2419, 0.5], ["Pt", "8l", 0, 0.2541, 0.1679], ["Zn", "2d", 0.5, 0, 0.5], ["Zn", "4i", 0, 0, 0.3306], ["Zn", "4j", 0.5, 0, 0.1636]], "relaxed_in": "r²SCAN", "starting_structure": "a calculated one from the Alexandria database"}, "values": {"plasma_frequency_eV": 6.94, "rms_fermi_velocity_1e5_m_per_s": 11.1, "resistivity_times_mean_free_path_1e-16_ohm_m2": 11.7, "lowest_plasma_frequency_eV": 6.14, "highest_plasma_frequency_eV": 8.25, "resistivity_times_mean_free_path_along_best_axis_1e-16_ohm_m2": 8.61, "resistivity_times_mean_free_path_along_worst_axis_1e-16_ohm_m2": 14.5}, "ground_state": {"method": "r²SCAN", "program": "dft", "energy_above_hull_meV_per_atom": 0, "magnetic_order": "none"}, "notes_on_the_results": {"notes": ["The plasma frequency is 8.25 eV along b, 6.24 along a and 6.14 along c, with a root mean square of 6.94. On their own k-mesh, these sums have 0.22 states per eV and atom at the Fermi level.", "The resistivity times λ is 8.61 × 10⁻¹⁶ Ω m² along b, 14.2 along a and 14.5 along c, with a harmonic mean of 11.7."]}, "run_times": {"this_property": ["r²SCAN single point with band energies, 13 runs (12 atoms, 300 k-points): from 11 s (bands at 93 k-points) to 40 s (bands at 1,015 k-points) on 16 vCPUs (AMD EPYC), summing to 5.4 min.", "BoltzTraP2, band interpolation and Boltzmann transport, 4 runs (12 atoms, 6 bands): from 13 s (93 irreducible k-points) to 22 s (1,319 irreducible k-points) on 4 vCPUs (AMD EPYC), summing to 63 s.", "BoltzTraP2, band interpolation and Boltzmann transport (12 atoms, 6 bands, 4,063 irreducible k-points): 61 s on 32 vCPUs (AMD EPYC).", "Together these used 2.0 vCPU-hours."]}}